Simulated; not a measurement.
{"formula": "CaCuPuS3", "space_group": "Cmcm", "property": "effective masses", "method": {"name": "r²SCAN without spin–orbit coupling or phonons, as the bare bands' conductivity masses, averaged over each edge's carriers at 300 K", "program": "The DFT code and BoltzTraP2 26.3.1", "known_error": "We have no test on magnets or on bands as narrow as its electrons', whose masses depend strongly on the functional, and whose real carriers often hop as small polarons."}, "notes": ["A carrier's mass is the harmonic mean over directions.", "The distance to the next band is the least at one k-point, among the states within 0.1 eV of the edge.", "A density-of-states mass is that of one band with both spins which would hold as many carriers.", "The moments are held in their order, which a real crystal may have lost at 300 K. Another order, even of nearly the same energy, can halve or double a heavy mass.", "Values are capped at 50 mₑ. A heavier mass is only rough, and the interpolation's noise can make it far too light.", "In reality an actinide's 5f bands are much changed by spin–orbit coupling and by correlation, which are left out, so the figures for any edge that is made of them are only a rough guide.", "Coordinates of k are in the reciprocal axes of the conventional cell.", "The remaining notes are on the crystal's structure and ground state.", "A partly filled 5f shell has several states in r²SCAN, and a calculation can end in one that is up to 0.1 eV per atom above the lowest, with another gap and another ranking of the magnetic orders.", "r²SCAN puts the filled 5f levels of plutonium too high and the empty ones too low, so the real gap may be much wider than r²SCAN's.", "The ground state's two gaps alone don't show whether spin–orbit coupling has inverted the bands.", "r²SCAN can choose the wrong magnetic order, or give one to a crystal that really has none."], "caution": "Some of these results are doubtful; see the notes after them.", "structure": {"cell": {"a": 3.885, "b": 12.551, "c": 10.568}, "sites": [["Ca", "4c", 0, 0.2457, 0.25], ["Cu", "4c", 0, 0.5236, 0.25], ["Pu", "4a", 0, 0, 0], ["S", "4c", 0, 0.9149, 0.25], ["S", "8f", 0, 0.3584, 0.5826]], "relaxed_in": "r²SCAN", "starting_structure": "a calculated one from the Alexandria database"}, "values": {"electron_mass_mₑ": 5.6, "electron_masses_by_direction_mₑ": {"along c": 2.3, "along a": 11, "along b": "over 50"}, "electron_density_of_states_mass_mₑ": 6.4, "effective_density_of_conduction_states_at_300_K_per_cm3": 4.1e+20, "conduction_bottom_at": "near k = (0.44, 0.04, 0)", "distance_to_the_next_conduction_band_of_its_spin_eV": 0.0, "distance_to_the_conduction_bottom_of_the_other_spin_eV": 0.66, "hole_mass_mₑ": 1.2, "hole_masses_by_direction_mₑ": {"along c": 0.54, "along a": 1.9, "along b": 11}, "hole_density_of_states_mass_mₑ": 1.6, "effective_density_of_valence_states_at_300_K_per_cm3": 5e+19, "valence_top_at": "Γ", "distance_to_the_next_valence_band_of_its_spin_eV": 0.11, "distance_to_the_valence_top_of_the_other_spin_eV": 1.03}, "ground_state": {"method": "r²SCAN", "program": "dft", "energy_above_hull_meV_per_atom": 32, "magnetic_order": "ferromagnetic", "kind_of_order_is_decided_in_this_method": false}, "notes_on_the_results": {"notes": ["Electrons, whose edge lies at a point near k = (0.44, 0.04, 0): 2.29 mₑ along c, 11.0 along a and 83 along b, with a harmonic mean of 5.56. Their density-of-states mass, that of one band with both spins which would hold as many carriers as all their valleys do, is 6.42 mₑ. At the edge's own wavevector, the next band of its spin lies 0.16 eV higher. Among the states within 0.1 eV of the edge, that vertical distance falls to zero. The other spin's edge lies about 0.66 eV higher.", "HSE06 puts the conduction bottom at zone-boundary point k = (0, 1, 0), so the electrons' masses may differ from these.", "The gap of these bands, 0.50 eV, is well under HSE06's, 1.56, so their edges may be other states than the real ones, or have other shapes.", "The remaining notes are on the crystal's structure and ground state.", "The ground state's moments on plutonium are the spins alone, without the orbital moments that spin–orbit coupling brings. The real moments on plutonium, and their order, may be quite different, or they may vanish.", "The magnetic order is undecided, since the lowest states are too close to rank with confidence."]}, "run_times": {"this_property": ["r²SCAN single point with band energies, 8 runs (12 atoms, 180 k-points, spin-polarised): from 49 s (bands at 50 k-points) to 6.2 min (bands at 320 k-points) on 16 vCPUs, summing to 34 min.", "BoltzTraP2, band interpolation and Boltzmann transport (12 atoms, 11 bands, 534 irreducible k-points): 5 s on 4 vCPUs (AMD EPYC).", "Together these used 9.1 vCPU-hours."]}}